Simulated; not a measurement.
{"formula": "Tl2SrGeI6", "space_group": "R3", "property": "orbital make-up of the electronic states", "method": {"name": "r²SCAN+rVV10, with Löwdin's projections of the states", "program": "our DFT code", "known_error": "In our tests on 61 crystals, our DFT code and VASP agreed within 0.05 eV on a centre and 1 point on a share nine times in ten, but another choice of orbitals often changes a share by 10 to 60% of itself, and typically moves a centre by 0.1 eV, or by 0.3 for an early metal's d and 0.7 for a metal's p."}, "notes": ["Our DFT code projects the states on free atoms' orbitals, made orthogonal by Löwdin's method, and our own script averages over energy, so counts and shares are approximate.", "A shell's centre is the mean energy of the middle 80% of its filled states, over all its element's atoms, and its marks are the means around their 10% and 90% points. Its count includes its share of the bonds, so a formally empty shell has one too.", "Energies are from the valence-band top, and states are counted down to −17 eV. A shell may have gaps between its marks, so its centre is a mean and needn't be a level. Weight in a distant band can pull a mark far out, and the centre too.", "The shares of the highest filled and the lowest empty state are means over any states that are degenerate with them. Those within 0.3 eV can differ, since a flatter band nearby can outweigh that state.", "The rest of the states lies in shells that aren't named, such as most elements' outer s, or in no orbital, as between the atoms. Most metals' empty p shells aren't projected on, so their neighbours' counts and shares take in part of that weight.", "The empty d shell of Sr is projected on for the shares, and not for the counts.", "The d shell of Sr is wide enough to take in part of the neighbours' states, so its weight in the filled states can be too high.", "These states are calculated without spin–orbit coupling, which would split I 5p and Tl 6p.", "The remaining notes are on the crystal's structure and ground state.", "Without spin–orbit coupling, the gap in r²SCAN+rVV10 of a halide of Tl or Pb is typically about 10% too narrow.", "With spin–orbit coupling a gap in r²SCAN+rVV10 is usually too narrow, so it needn't be nearer the real one than the gap without."], "structure": {"cell": {"a": 8.421, "c": 20.831}, "sites": [["Tl", "3a", 0, 0, 0], ["Tl", "3a", 0, 0, 0.4965], ["Sr", "3a", 0, 0, 0.2084], ["Ge", "3a", 0, 0, 0.7059], ["I", "9b", 0.0092, 0.4012, 0.4498], ["I", "9b", 0.0723, 0.7122, 0.2867]], "relaxed_in": "r²SCAN+rVV10", "starting_structure": "a calculated one from the Alexandria database"}, "values": {"filled_shells": {"Tl 6s": {"electrons_per_atom": 2.0, "centre_eV": -3.98, "lower_mark_eV": -4.8, "upper_mark_eV": -0.5}, "Tl 6p": {"electrons_per_atom": 0.9, "centre_eV": null, "lower_mark_eV": null, "upper_mark_eV": -1.1}, "Ge 4s": {"electrons_per_atom": 2.0, "centre_eV": -6.33, "lower_mark_eV": -9.4, "upper_mark_eV": -0.4}, "Ge 4p": {"electrons_per_atom": 1.8, "centre_eV": null, "lower_mark_eV": null, "upper_mark_eV": -2.2}, "I 5p": {"electrons_per_atom": 5.4, "centre_eV": -1.5, "lower_mark_eV": -3.2, "upper_mark_eV": -0.5}}, "shares_within_0.3_eV_of_the_valence_band_top_percent": {"I 5p": 78, "Ge 4s": 11, "Tl 6s": 7, "Sr 4d": 2, "Tl 6p": 1, "the rest": 1}, "shares_within_0.3_eV_of_the_conduction_band_bottom_percent": {"Ge 4p": 49, "Tl 6p": 14, "I 5p": 13, "Sr 4d": 9, "the rest": 15}, "shares_of_the_highest_filled_state_percent": {"I 5p": 74, "Ge 4s": 15, "Tl 6s": 8, "Tl 6p": 2, "the rest": 1}, "shares_of_the_lowest_empty_state_percent": {"Ge 4p": 50, "Sr 4d": 11, "Tl 6p": 10, "I 5p": 9, "the rest": 19}}, "ground_state": {"method": "r²SCAN+rVV10", "program": "our DFT code", "energy_above_hull_meV_per_atom": 71, "magnetic_order": "none"}, "notes_on_the_results": {"notes": ["Part of Tl 6p lies far down, among the s bands, which pull its lower mark down to −11.9 eV, and can pull its centre too, which comes out at −3.20 eV, so neither is given as a value.", "Part of Ge 4p lies far down, among the s bands, which pull its lower mark down to −11.2 eV, and can pull its centre too, which comes out at −3.70 eV, so neither is given as a value."]}, "run_times": {"this_property": ["Our DFT code, r²SCAN+rVV10 single point with density of states, 2 runs (10 atoms, 4×4×4 k-mesh, 8×8×8 k-mesh for the density of states): 78 to 84 s each on 16 vCPUs (Intel Xeon).", "Of these, the runs added for the analysis of the shells (methods run: r²SCAN+rVV10) used 22 vCPU-minutes.", "Of these, the runs added for the analysis of the band edges (methods run: r²SCAN+rVV10) used 21 vCPU-minutes.", "A calculation may also rest on runs that weren't added for it."]}}